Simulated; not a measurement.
{"formula": "V2O5", "space_group": "C2/m", "property": "electric field gradients and quadrupole couplings", "method": {"name": "r²SCAN+rVV10", "program": "dft", "known_error": "In our tests on 74 crystals, 83 quadrupole couplings of various elements lay typically 10% from the measured ones, and within 25% four times in five, though small ones can be far off."}, "notes": ["The gradients are for atoms at rest. Vzz is the tensor's principal value of largest size. A coupling is the size of eQVzz/h, for the isotope's tabulated quadrupole moment Q (Stone, IAEA, INDC(NDS)-0833, 2021). A site's number counts its element's sites in the structure's order.", "The remaining notes are on the crystal's structure and ground state.", "The gap in r²SCAN+rVV10 is typically 20 to 30% too narrow, by our tests."], "caution": "Some of these results are doubtful; see the notes after them.", "values": {"sites": {"V": {"Vzz_1e21_V_per_m2": -1.13, "asymmetry": 0.98, "isotope": "51V", "quadrupole_coupling_size_MHz": 1.42, "highest_NQR_line_MHz": 0.274}, "O1": {"Vzz_1e21_V_per_m2": -6.91, "asymmetry": 0.12, "isotope": "17O", "quadrupole_coupling_size_MHz": 4.28, "highest_NQR_line_MHz": 1.28}, "O2": {"Vzz_1e21_V_per_m2": 1.04, "asymmetry": 0.8, "isotope": "17O", "quadrupole_coupling_size_MHz": 0.643, "highest_NQR_line_MHz": 0.176}, "O3": {"Vzz_1e21_V_per_m2": -5.39, "asymmetry": 0.7, "isotope": "17O", "quadrupole_coupling_size_MHz": 3.34, "highest_NQR_line_MHz": 0.928}}}, "measured": ["Measured on V2O5 (Pmmn): field gradient asymmetry 0.04 (for V, by nuclear magnetic resonance, on a single crystal).", "Measured on V2O5 (Pmmn): quadrupole coupling 0.805 MHz (for V, for ⁵¹V, by nuclear magnetic resonance, on a single crystal)."], "structure": {"cell": {"a": 11.509, "b": 3.539, "c": 4.241, "beta": 90.38}, "sites": [["V", "4i", 0.1483, 0, 0.1091], ["O", "2a", 0, 0, 0], ["O", "4i", 0.1467, 0, 0.4811], ["O", "4i", 0.3186, 0, 0.9988]], "relaxed_in": "r²SCAN+rVV10", "starting_structure": "a calculated one from the Alexandria database"}, "ground_state": {"method": "r²SCAN+rVV10", "program": "dft", "energy_above_hull_meV_per_atom": 15, "magnetic_order": "none"}, "notes_on_the_results": {"notes": ["By Löwdin's projections, V's d orbitals hold 3.20 electrons, and dxy + dx²−y² − (dxz + dyz)/2 − dz² is −0.18, with z along the axis of Vzz. These counts move charge from anions to cations, so they compare only between sites with like neighbours, and to about 0.03 electron. A positive imbalance makes Vzz more positive, but uneven p orbitals, which aren't counted, often outweigh it.", "Where the asymmetry is near 1, Vzz's sign and axis say little.", "The remaining notes are on the crystal's structure and ground state.", "The crystal's relaxation moved far from the starting structure.", "The crystal's relaxation began in space group P-1 with 14 atoms in the primitive cell, and ended within 0.03 Å of the higher symmetry of space group C2/m.", "The crystal lies 15 meV per atom above another structure of this formula, one from our own calculations in space group P4/n."]}, "run_times": {"this_property": ["r²SCAN+rVV10 single point with electric field gradients (7 atoms, 480 k-points): 18 s on 4 vCPUs (AMD EPYC).", "r²SCAN+rVV10 single point (7 atoms, 480 k-points): 21 s on 4 vCPUs (AMD EPYC).", "Together these used 2.6 vCPU-minutes."]}}